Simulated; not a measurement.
{"formula": "CsScSe2", "space_group": "R-3m", "property": "band gap", "method": {"name": "HSE06, without phonons or spin–orbit coupling, but for the values that name the coupling", "program": "dft", "known_error": "In our tests on 150 semiconductors to which it gave 1 to 4 eV, HSE06 missed the measured gap by 0.3 eV on average, and was up to about 1 eV too narrow in ionic ones."}, "notes": ["The change that spin–orbit coupling makes to the gap is from HSE06 made self-consistent with it.", "In our tests on 16 gaps under 4 eV, HSE06 with the coupling was 0.2 eV narrower than measured on average, and it can be 1 eV narrower in an ionic crystal.", "Coordinates of k are in the reciprocal axes of the conventional cell."], "structure": {"cell": {"a": 4.014, "c": 24.692}, "sites": [["Cs", "3a", 0, 0, 0], ["Sc", "3b", 0, 0, 0.5], ["Se", "6c", 0, 0, 0.226]], "relaxed_in": "r²SCAN+rVV10", "starting_structure": "a calculated one, made by putting other elements into a structure from the Materials Project or the Crystallography Open Database and relaxing it with the learned potential PET-OMat"}, "values": {"band_gap_eV": 2.16, "gap_type": "indirect", "valence_top_at": "Γ", "conduction_bottom_at": "zone-boundary point k = (0, 0.5, 1)", "least_direct_gap_eV": 2.93, "least_direct_gap_at": "Γ", "band_gap_with_spin_orbit_eV": 2.0, "least_direct_gap_with_spin_orbit_eV": 2.77}, "ground_state": {"method": "r²SCAN+rVV10", "program": "dft", "energy_above_hull_meV_per_atom": 0, "band_gap_eV": 1.61, "magnetic_order": "none"}, "run_times": {"this_property": ["HSE06 single point with band energies (4 atoms, 100 k-points, bands at 3 k-points): 10 s on 16 vCPUs (AMD EPYC).", "r²SCAN+SOC single point with band energies (4 atoms, 64 k-points, with a search for the band edges over many further k-points): 4 s on 16 vCPUs (AMD EPYC).", "HSE06+SOC single point (4 atoms, 100 k-points): 20 s on 16 vCPUs (AMD EPYC).", "r²SCAN single point, 2 runs (4 atoms): 6 s (392 k-points) and 8 s (100 k-points) on 4 vCPUs (Intel Xeon).", "r²SCAN single point with band energies, 2 runs (4 atoms, 100 k-points): 5 s (bands at 8 k-points) and 8 s (bands at 50 k-points) on 4 vCPUs (Intel Xeon).", "Together these used 11 vCPU-minutes."]}}